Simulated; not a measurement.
{"formula": "CeAc4N5", "space_group": "I4", "property": "electric field gradients and quadrupole couplings", "method": {"name": "r²SCAN", "program": "dft", "known_error": "In our tests on 74 crystals, none a known magnet or with a U, 83 quadrupole couplings lay typically 10% from the measured ones, but small ones can be far off, and in four salts with nearly degenerate d orbitals Fe's Mössbauer splittings were mostly 1.6 to 3 times too large."}, "notes": ["The gradients are for atoms at rest. Vzz is the tensor's principal value of largest size. A coupling is the size of eQVzz/h, for the isotope's tabulated quadrupole moment Q (Stone, IAEA, INDC(NDS)-0833, 2021). A site's number counts its element's sites in the structure's order.", "Spin–orbit coupling is left out, which can move the gradients at and beside Ce. In our tests it moved some heavy elements' by next to nothing, and Bi's in Bi₂Se₃ by over half.", "We haven't compared a gradient at Ac with measurement, so the known error doesn't cover it.", "The gradients are those of the magnetic state, whose order, uneven filling of the orbitals or slight distortion can give a site a gradient or an asymmetry that the structure's symmetry forbids. Where it makes a site's atoms differ, the largest is given. An NQR line leaves out the hyperfine field of that order, which would split it.", "The remaining notes are on the crystal's structure and ground state.", "r²SCAN leaves the 4f electron of trivalent Ce at the Fermi level, which can make an insulator a metal. A partly filled 4f shell has several states in r²SCAN, and a calculation can end in one that is up to 0.1 eV per atom above the lowest.", "r²SCAN can give a metal moments that are too large, or that the real one lacks, and can choose the wrong order."], "caution": "Some of these results are doubtful; see the notes after them.", "structure": {"cell": {"a": 8.446, "c": 5.719}, "sites": [["Ce", "2a", 0, 0, 0], ["Ac", "8c", 0.1034, 0.2983, 0.507], ["N", "2a", 0, 0, 0.5993], ["N", "8c", 0.0935, 0.2876, 0.0545]], "relaxed_in": "r²SCAN", "starting_structure": "a calculated one from the Alexandria database"}, "values": {"sites": {"Ce": {"Vzz_1e21_V_per_m2": null}, "Ac": {"Vzz_1e21_V_per_m2": -12.7, "asymmetry": 0.79}, "N1": {"Vzz_1e21_V_per_m2": 0.19, "asymmetry": 0.0, "Vzz_axis": "along c (towards a neighbouring Ce)", "isotope": "14N", "quadrupole_coupling_size_MHz": 0.094, "highest_NQR_line_MHz": 0.071}, "N2": {"Vzz_1e21_V_per_m2": -0.88, "asymmetry": 0.76, "Vzz_axis": "at 79° to its shortest bond (to Ce)", "isotope": "14N", "quadrupole_coupling_size_MHz": 0.436, "highest_NQR_line_MHz": 0.41}}}, "ground_state": {"method": "r²SCAN", "program": "dft", "energy_above_hull_meV_per_atom": 10, "magnetic_order": "antiferromagnetic", "kind_of_order_is_decided_in_this_method": false}, "notes_on_the_results": {"notes": ["In 10²¹ V/m², Vzz comes out as +15.7 (asymmetry 0.01) at Ce. That isn't given as a value, since the f shell may be partly filled, and this calculation can't be relied on for which of its orbitals are filled.", "By Löwdin's projections, N1's p orbital along the axis of Vzz holds 1.33 electrons, and the two across it 1.36 each on average; N2's p orbital along the axis of Vzz holds 1.37 electrons, and the two across it 1.35 each on average. These counts move charge from anions to cations, so they compare only between sites with like neighbours, and to about 0.03 electron. In our tests an imbalance of under 0.2 electron followed the gradient poorly.", "At Ac, a coarser mesh of k-points may change the gradient by up to a quarter, or by 0.04 × 10²¹ V/m² where it is small.", "The remaining notes are on the crystal's structure and ground state.", "The magnetic order is undecided, since the lowest states are too close to rank with confidence."]}, "run_times": {"this_property": ["r²SCAN single point with electric field gradients, 2 runs (20 atoms, spin-polarised): 2.8 min (240 k-points) and 4.5 min (540 k-points) on 16 vCPUs (Intel Xeon).", "r²SCAN single point (20 atoms, 324 k-points, spin-polarised): 3.8 min on 16 vCPUs (Intel Xeon).", "Together these used 2.9 vCPU-hours."]}}